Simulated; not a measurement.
{"what": "the Hf 4f and O 1s XPS lines at a defect", "defect": "a vacancy of O", "place": "2.1 Å into the amorphous HfO₂ from interface 1, monolayer WS₂ under amorphous HfO₂", "stack": "amorphous HfO₂ on monolayer WS₂", "series": ["XPS lines: the O vacancy in a stack of amorphous HfO₂ on monolayer WS₂, by its depth at interface 1, monolayer WS₂ under amorphous HfO₂"], "model": "The clean cell has 198 atoms and is 12.7 × 11.0 Å in the plane. It repeats 6 Å of monolayer WS₂ and 13 Å of amorphous HfO₂, with no vacuum. The periodic stack alternates unstrained monolayer WS₂ with amorphous HfO₂, whose outermost O atoms are 11 Å apart, across van der Waals gaps. One S atom has a weak bond of 2.9 Å to an exposed Hf. The oxide's faces have 2.9 hydroxyl groups per nm². The oxide was melted and quenched alone, between flat walls, on the learned potential NEP89, and then annealed on the learned potential PET-MAD, while a restraint kept the film from polarising along the normal. This one was chosen from 8 that r²SCAN+rVV10 relaxed, by their energies, gaps, built-in fields and odd coordinations. It was made with Mo, of which W then replaced all. r²SCAN+rVV10 aged it by keeping whichever of 294 local disturbances lowered it without ordering the glass further, and relaxed its atoms and its period. It is one model of many possible local structures.", "method": "XPS binding energies by ΔSCF in VASP 6.6.1, with plane waves to 420 eV and PAW potentials, in the screened hybrid HSE06, the meta-GGA r²SCAN and the GGA PBEsol, each self-consistent. A binding energy is the total energy with one core electron taken from one atom, less the ground state's, with the atoms held. The valence electrons relax about the hole. The hole is spherical and has no spin, and the other core electrons are frozen, so there are no multiplets, spin–orbit splittings, satellites or widths. The structures were relaxed beforehand in our DFT code's HSE06 with D3(BJ). The runs have the one k-point (¼, ¼, ¼). The electron leaves the cell, and the hole's periodic images are removed by this study's own solution of Komsa and Pasquarello's model, with the layers' calculated optical permittivities. That leaves a lone hole at its nearest interface, with the thick layer on each side going on for ever, and with any layer of under 8.5 Å between them as it is. No layer has free carriers. That model has 0.9 Å of vacuum on each side of the monolayer, which best fitted the calculated potential about holes in such stacks. The defect has the lowest form that a search found near its site, from starts that were built by rule or proposed by learned potentials. It's named as it was built, and its bonds show what it became. Only a few of the added and near atoms have a hole. Most near ones were picked for a bond to an added atom or for the largest change of their potential in our DFT code, so they aren't typical. Each charge has the spin that a search for lower electronic states found in our DFT code, and keeps it with the hole. Of the charges that stayed at the defect, those given are up to three that HSE06 has lowest as the Fermi level crosses the gap of monolayer WS₂, with the one at its top, and the neutral one of a bare O vacancy. None under −4 was tried, and those over +4 only for some impurities and added protons. The defect's own images are removed by that model too, with static permittivities, and its cell is lined up with the clean stack at the far atoms. The PAW files are H, Hf_sv_GW, O, S_GW and W_sv_GW. VASP's warning from BRMIX comes once, as a charged cell's run starts from neutral atoms' densities, and is harmless there. Where mixing didn't settle, a run went on by direct minimisation, and any error from FEXCP is that first try's.", "known_errors": "Against measurements, this study's HSE06 values (r²SCAN's at metals) were off on average by 0.32 eV (28.4%) in 55 shifts of atoms at interfaces or defects (with the right sign in 50 of the 51 of 0.3 eV or more), 0.33 eV (12.1%) in 16 shifts between layers (with the right sign in 16 of the 16 of 0.3 eV or more) and 0.42 eV (42% of a typical shift of 1 eV) in 38 lines counted from another element's or from a metal's Fermi level. Our marks are 25% with nine right signs in ten for each of the first two groups, and 0.5 eV for the third. By those, the first misses. Without GeO₂'s values, whose miss led us to change Ge's PAW file, the first group was 0.29 eV (26.6%) off, and the first misses. 49 more measured values have no calculated one. A measured peak's assignment to a bonding is itself often inferred, and some were measured on another shell, as Ga's and Ge's 3d. Of the shifts in the first two groups, O's 12 were 0.50 eV (32.1%) off. As a test of the frozen core, HSE06's shifts between gas molecules were set against all-electron ΔSCF in PySCF: Hf 4f was, on average over 3 shifts, 0.29 eV (21%) too large; O 1s was, on average over 15 shifts, 0.02 eV (1%) off. In r²SCAN, a cell of twice the area moved six shifts in three clean stacks by up to 0.04 eV (4% of a shift of 1 eV), and a 4 × 4 mesh of k-points by up to 0.01. A shift between two layers includes this model's interface dipole. Its error can only be judged from the band offsets, which have the functional's own error too. Over this study's defects the size checks average 0.02, 0.03 and 0.07 eV at charges 0, ±1 and ±2 (about 9, 3 and 6% of the initial-state changes), though far-reaching forms have none. At ±3 and ±4, where few have one, the correction for the defect's images averages 0.4 eV (25%). No higher charge has one, so those are the least sure. ", "notes": ["With the defect in charge +2, 7 bonds beyond the defect's own atoms have formed or broken, so the changes include a rearrangement of the stack."], "conventions": "A shift is positive where the binding energy is higher, and counts from a layer's mean line in the clean stack: Hf 4f and O 1s from that of the amorphous HfO₂. A mean line is that of the layer's regular inner atoms, with their mean initial state and the mean screening of up to three of them. A shift's initial-state part is that of the core's Kohn–Sham level in the ground state, and its final-state part is the rest, which comes from how the hole is screened. Each binding energy is calculated as a difference from the same line in a gas, and put on an absolute scale by the measured O 1s at 539.9 eV in H₂O (as given in Huang, J. Chem. Theory Comput., 20, 7990, 2024). A shift uses no measured value. The valence edge of monolayer WS₂ is the lone sheet's, at the layer's middle in the clean stack, in each functional's own bands, and a crystal's includes spin–orbit coupling. Its distance from this cell's last filled level is our DFT code's, with r²SCAN's for PBEsol. A measurement from the Fermi level is higher by that level's height over the edge. An IAO charge is an atom's charge in our DFT code's intrinsic atomic orbitals, in HSE06, without the hole. Atoms keep their numbers in the clean stack. A depth counts from the plane that divides two layers, which an interface's own atoms can lie on either side of. Interface 1 is monolayer WS₂ under amorphous HfO₂. Interface 2 is monolayer WS₂ over amorphous HfO₂. Added atoms follow the last. A change is an atom's binding energy with the defect, less its own in the clean stack. Places in Å count from the defect's centre, with z across the layers.", "mean_lines_of_the_clean_stack": [{"line": "Hf 4f", "layer": "amorphous HfO₂", "inner_atoms": 26, "of_which_a_hole_counts_in_the_mean": 3, "shift_eV": "the zero", "Hf 4f binding energy from the valence edge of monolayer WS₂, less that of gaseous HfF₄ from the vacuum, eV": {"HSE06": -10.35, "r²SCAN": -10.0, "PBEsol": -9.82}, "standard_deviation_of_their_initial_state_shifts_in_PBEsol_eV": 0.25, "slope_of_the_layer's_initial_state_shifts_along_z_in_PBEsol_eV_per_nm": 0.07, "part of the line that is screening by the other layers, in the continuum model, eV": 0.0}, {"line": "O 1s", "layer": "amorphous HfO₂", "inner_atoms": 63, "of_which_a_hole_counts_in_the_mean": 3, "shift_eV": "the zero", "O 1s binding energy from the valence edge of monolayer WS₂, eV": {"HSE06": 528.76, "r²SCAN": 529.04, "PBEsol": 529.35}, "standard_deviation_of_their_initial_state_shifts_in_PBEsol_eV": 0.26, "slope_of_the_layer's_initial_state_shifts_along_z_in_PBEsol_eV_per_nm": 0.07, "part of the line that is screening by the other layers, in the continuum model, eV": 0.0}], "the_same_atoms_in_the_clean_stack": [{"atom": "Hf69", "place": "2.2 Å into the amorphous HfO₂ from interface 1", "bonds_angstrom": {"O160": 1.962, "O129": 2.036, "O190": 2.125, "O178": 2.151, "O124": 2.156, "O166": 2.339}, "iao_charge": 1.56, "Hf 4f shift, eV": {"HSE06": -0.23, "r²SCAN": -0.22, "PBEsol": -0.19}, "parts_of_PBEsol's_shift_eV": {"initial_state": -0.18, "final_state": -0.01}}, {"atom": "O129", "place": "4.2 Å into the amorphous HfO₂ from interface 1", "bonds_angstrom": {"Hf86": 2.018, "Hf69": 2.036, "Hf83": 2.2}, "bond_angles_degrees": [100, 109, 148], "iao_charge": -0.77, "O 1s shift, eV": {"HSE06": -0.08, "r²SCAN": -0.06, "PBEsol": -0.06}, "parts_of_PBEsol's_shift_eV": {"initial_state": -0.05, "final_state": -0.01}}, {"atom": "O166", "place": "3.2 Å into the amorphous HfO₂ from interface 1", "bonds_angstrom": {"Hf83": 1.987, "Hf75": 1.988, "Hf69": 2.339}, "bond_angles_degrees": [91, 106, 137], "iao_charge": -0.76, "O 1s shift, eV": {"HSE06": -0.22, "r²SCAN": -0.19, "PBEsol": -0.18}, "parts_of_PBEsol's_shift_eV": {"initial_state": -0.18, "final_state": 0.0}}, {"atom": "O157", "place": "3.1 Å into the amorphous HfO₂ from interface 1", "bonds_angstrom": {"Hf73": 2.134, "Hf53": 2.203, "Hf93": 2.248, "Hf60": 2.275}, "iao_charge": -0.81, "O 1s shift, eV": {"HSE06": -0.06, "r²SCAN": -0.09, "PBEsol": -0.08}, "parts_of_PBEsol's_shift_eV": {"initial_state": -0.05, "final_state": -0.03}}], "with_the_defect": [{"charge": "+2", "net_spin_moment_mu_B": 0, "Fermi levels at which our DFT code's HSE06 has it lowest of the charges that stayed at the defect, in eV over the valence edge of monolayer WS₂ where that layer comes nearest, in a gap of 2.07 eV": [0.0, 2.07], "place": "2.1 Å into the amorphous HfO₂ from interface 1", "new_bonds_angstrom": {"Hf52–O143": 2.4, "Hf53–O180": 2.59, "Hf54–O105": 2.72, "Hf58–O159": 2.42, "Hf63–O168": 2.81, "Hf73–O129": 2.28, "Hf93–O130": 2.35}, "broken_bonds_angstrom": {"Hf60–O157": 2.86, "Hf83–O129": 3.37}, "atoms_with_a_hole": [{"atom": "Hf69", "which": "2.5 Å from the defect's centre", "place": "2.0 Å into the amorphous HfO₂ from interface 1", "bonds_angstrom": {"O160": 1.934, "O190": 1.969, "O129": 2.022, "O178": 2.095, "O166": 2.125}, "iao_charge": 1.54, "Hf 4f shift, eV": {"HSE06": 0.24, "r²SCAN": 0.23, "PBEsol": 0.24}, "parts_of_PBEsol's_shift_eV": {"initial_state": 0.19, "final_state": 0.05}, "change_eV": {"HSE06": 0.47, "r²SCAN": 0.45, "PBEsol": 0.43}, "parts_of_PBEsol's_change_eV": {"initial_state": 0.37, "final_state": 0.06}}, {"atom": "O129", "which": "2.4 Å from the defect's centre", "place": "3.7 Å into the amorphous HfO₂ from interface 1", "bonds_angstrom": {"Hf86": 2.011, "Hf69": 2.022, "Hf73": 2.278}, "bond_angles_degrees": [98, 99, 151], "iao_charge": -0.77, "O 1s shift, eV": {"HSE06": 0.72, "r²SCAN": 0.7, "PBEsol": 0.64}, "parts_of_PBEsol's_shift_eV": {"initial_state": 0.69, "final_state": -0.05}, "change_eV": {"HSE06": 0.8, "r²SCAN": 0.76, "PBEsol": 0.69}, "parts_of_PBEsol's_change_eV": {"initial_state": 0.74, "final_state": -0.05}}, {"atom": "O166", "which": "3.9 Å from the defect's centre", "place": "3.3 Å into the amorphous HfO₂ from interface 1", "bonds_angstrom": {"Hf83": 1.989, "Hf75": 2.056, "Hf69": 2.125}, "bond_angles_degrees": [95, 128, 131], "iao_charge": -0.75, "O 1s shift, eV": {"HSE06": 0.85, "r²SCAN": 0.83, "PBEsol": 0.78}, "parts_of_PBEsol's_shift_eV": {"initial_state": 0.71, "final_state": 0.07}, "change_eV": {"HSE06": 1.07, "r²SCAN": 1.02, "PBEsol": 0.96}, "parts_of_PBEsol's_change_eV": {"initial_state": 0.88, "final_state": 0.08}}, {"atom": "O157", "which": "1.9 Å from the defect's centre", "place": "2.8 Å into the amorphous HfO₂ from interface 1", "bonds_angstrom": {"Hf73": 2.045, "Hf53": 2.057, "Hf93": 2.512}, "bond_angles_degrees": [89, 96, 148], "iao_charge": -0.81, "O 1s shift, eV": {"HSE06": 0.44, "r²SCAN": 0.44, "PBEsol": 0.37}, "parts_of_PBEsol's_shift_eV": {"initial_state": 0.51, "final_state": -0.14}, "change_eV": {"HSE06": 0.5, "r²SCAN": 0.53, "PBEsol": 0.44}, "parts_of_PBEsol's_change_eV": {"initial_state": 0.56, "final_state": -0.12}}], "near_atoms_angstrom": {"O157": [1.74, -0.37, 0.72], "O129": [-1.18, -1.28, 1.62], "Hf73": [0.73, -2.15, 0.72], "Hf53": [1.69, 1.68, 0.5], "O183": [0.19, 2.38, -0.48], "Hf69": [-2.24, -1.03, -0.08], "O178": [-0.77, -2.42, -0.6], "O160": [-2.57, 0.64, -0.99], "O110": [0.75, 1.54, 2.27], "O95": [-2.06, 2.03, 1.33], "O105": [1.05, -1.93, 2.71], "Hf93": [1.72, -0.05, 3.21], "S7": [-0.61, 0.38, -3.65], "Hf77": [-1.41, 3.49, -0.02], "O166": [-3.76, -0.23, 1.19], "O170": [2.38, -3.19, 0.25], "Hf86": [-0.98, -2.02, 3.48]}, "PBEsol's initial-state changes of the near atoms' lines, with no hole, eV": {"O157 1s": 0.56, "O129 1s": 0.74, "Hf73 4f": 0.32, "Hf53 4f": -0.02, "O183 1s": 0.35, "Hf69 4f": 0.37, "O178 1s": 0.54, "O160 1s": 0.7, "O110 1s": 0.06, "O95 1s": 0.37, "O105 1s": 0.03, "Hf93 4f": 0.52, "S7 2p": 0.17, "Hf77 4f": 0.49, "O166 1s": 0.88, "O170 1s": 0.29, "Hf86 4f": 0.56}}], "agreement_of_the_functionals_on_the_changes": {"margin": 0.1, "all methods": {"on_each_atom's_sign": {"agree": 4, "disagree": 0}, "on_each_pair's_order": {"agree": 5, "disagree": 0, "too_close_to_tell": 1}}, "r²SCAN against HSE06": {"on_each_atom's_sign": {"agree": 4, "disagree": 0}, "on_each_pair's_order": {"agree": 5, "disagree": 0, "too_close_to_tell": 1}, "mean_difference": -0.02, "mean_absolute_difference_as_percent_of_the_mean_size": 4.9, "mean_absolute_difference_in_changes_between_atoms_as_percent_of_their_mean_size": 12.4}, "PBEsol against HSE06": {"on_each_atom's_sign": {"agree": 4, "disagree": 0}, "on_each_pair's_order": {"agree": 5, "disagree": 0, "too_close_to_tell": 1}, "mean_difference": -0.08, "mean_absolute_difference_as_percent_of_the_mean_size": 11.3, "mean_absolute_difference_in_changes_between_atoms_as_percent_of_their_mean_size": 12.4}}, "median minutes for one hole on 32 CPUs, with each functional starting from the last one's orbitals": {"PBEsol": 4.8, "r²SCAN": 5.1, "HSE06": 27.3}, "run_times": ["single points of the ground state in VASP, in PBEsol, then r²SCAN, then HSE06, 2 runs (197 to 198 atoms): 2,436 to 2,594 s each on 32 vCPUs (AMD EPYC, Intel Xeon).", "single points with a core hole in VASP, in PBEsol, then r²SCAN, then HSE06, 14 runs (197 to 198 atoms): 1,378 to 3,169 s each on 32 vCPUs (AMD EPYC, Intel Xeon)."]}